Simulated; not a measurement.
{"material": "amorphous Ta₃₈Ga₂₆Ti₂₂Si₁₄ oxide", "nominal_atomic_percent": {"Ga": 8.5, "O": 67.32, "Si": 4.58, "Ta": 12.42, "Ti": 7.19}, "how_its_cells_were_made": "The learned potential PET-MAD-S 1.6 cooled 6 melts of about 100 atoms (starting temperature 3800 to 4400 K) at 84 to 96 K/ps, with its pressure corrected to DFT's, to 45% of their starting temperature, and then to 300 K in a few ps. VASP, in r²SCAN+rVV10 without spin, then relaxed each glass's atoms and volume at 0 K. Springs kept the hot anions from pairing. So fast a quench leaves more disorder than a real glass has, and the composition may really crystallise or unmix.", "cell": "Number 3 of 6. One cell's values scatter about the glass's.", "atoms_in_the_cell": {"Ga": 8, "O": 66, "Si": 5, "Ta": 12, "Ti": 7}, "structure": {"method": "A learned potential's quench, last relaxed in r²SCAN+rVV10 by our DFT code.", "cubic_cell_side_angstrom": 10.887, "positions_angstrom": {"Ga": [[8.85, 7.58, 6.75], [4.77, 10.64, 8.14], [0.21, 0.47, 10.76], [2.78, 0.84, 1.25], [1.23, 6.17, 6.99], [7.57, 5.26, 5.39], [10.8, 1.14, 7.62], [10.23, 7.17, 1.9]], "O": [[2.63, 4.54, 3.15], [4.99, 4.72, 1.3], [4.16, 8.98, 7.53], [5.54, 8.45, 1.26], [7.31, 10.0, 5.62], [7.9, 2.3, 2.73], [5.25, 3.83, 9.79], [9.85, 0.2, 1.1], [6.55, 10.45, 8.46], [1.05, 2.01, 0.29], [2.59, 10.18, 5.62], [2.3, 8.21, 9.94], [9.68, 8.71, 5.47], [8.72, 0.53, 7.32], [2.95, 6.91, 7.52], [1.18, 7.82, 5.91], [4.24, 10.56, 1.72], [6.07, 1.4, 0.5], [4.64, 9.55, 10.0], [10.14, 6.29, 7.04], [3.99, 4.13, 5.12], [10.85, 0.23, 5.97], [10.39, 3.26, 2.25], [2.92, 1.8, 4.86], [3.87, 0.98, 9.1], [5.9, 1.02, 4.27], [6.2, 5.21, 4.18], [1.8, 4.71, 0.62], [1.67, 1.49, 7.73], [1.4, 4.82, 5.75], [5.03, 0.37, 6.34], [10.0, 2.84, 7.49], [2.63, 8.43, 1.73], [8.24, 4.42, 7.07], [7.69, 10.02, 10.81], [10.11, 3.64, 9.97], [9.82, 5.55, 1.0], [0.48, 2.36, 4.5], [0.22, 8.2, 0.67], [8.7, 1.74, 5.25], [6.46, 2.97, 6.04], [3.76, 6.11, 10.49], [8.77, 8.68, 8.24], [3.55, 2.46, 0.88], [5.64, 7.25, 9.63], [10.86, 7.08, 3.6], [2.73, 3.39, 9.27], [1.81, 0.7, 2.77], [4.66, 6.72, 2.52], [8.74, 8.25, 2.06], [4.01, 2.62, 7.14], [6.76, 10.63, 2.23], [10.23, 0.22, 9.19], [7.41, 2.16, 8.74], [7.39, 6.91, 6.01], [8.76, 5.74, 9.45], [7.29, 6.27, 0.7], [5.17, 9.44, 4.21], [8.94, 4.37, 4.44], [3.34, 7.78, 4.37], [1.75, 10.4, 0.24], [7.8, 3.84, 0.24], [0.72, 9.62, 3.96], [0.82, 5.16, 8.5], [9.11, 10.7, 3.6], [5.08, 2.91, 3.21]], "Si": [[1.69, 8.76, 0.46], [5.9, 10.52, 5.14], [8.46, 5.32, 0.1], [3.02, 2.11, 8.31], [0.17, 8.28, 4.65]], "Ta": [[5.46, 6.58, 0.58], [3.53, 4.06, 10.82], [3.87, 7.72, 9.05], [1.41, 0.51, 4.56], [8.06, 2.48, 6.95], [8.54, 10.05, 1.86], [4.74, 2.35, 5.43], [8.28, 10.27, 8.92], [0.25, 3.69, 0.63], [4.62, 4.79, 3.32], [9.92, 4.71, 8.29], [4.18, 8.59, 2.8]], "Ti": [[6.59, 2.8, 10.24], [9.04, 10.64, 5.38], [2.98, 8.49, 5.99], [6.34, 1.64, 2.48], [2.03, 3.67, 4.62], [9.46, 2.85, 3.82], [5.63, 10.26, 0.43]]}}, "density": {"method": "The volume that VASP's r²SCAN+rVV10 gave after the learned potential's quench.", "known_error": "It was 4% from the measured density (root mean square) in 45 oxide glasses and dense films.", "g_per_cm3": 5.48}, "thermal_conductivity": {"method": "Calculated by the harmonic theory of Allen and Feldman, in r²SCAN+rVV10 without spin, by our plane-wave PAW DFT code. That relaxed the cell's atoms again at its volume, to 0.003 eV/Å, and found its force constants by perturbation theory, at 500 eV and Γ. They were interpolated to 4×4×4 wavevectors, with the long-ranged forces of the Born charges. A mode's diffusivity sums its couplings to the others by the heat flux, and we gave that sum's delta function a Gaussian's standard deviation of 1.2 meV, which is four spacings of the lower half of the modes. The modes have Bose–Einstein statistics, and the structure is frozen at every temperature. Anharmonicity, the long free paths of sound waves, any electrons' heat and a film's interfaces are left out.", "known_error": "It usually reads low, and it failed its check on films. For about 55 bulk oxide glasses at room temperature, it gave a median 0.8 of the measured value, and 0.65 to 1.1 for eight in ten. About a quarter of those were measured as diffusivities, which we multiplied by our own heat capacities. For 19 oxide and nitride films the median was 0.8 too, but that range was 0.5 to 1.6, and it predicted the changes between one laboratory's films no better than assuming none. In–Zn and In–Ga–Zn oxides read 0.45 to 0.75, and no oxide of Hf or Zr could be checked. Other temperatures are nearly unchecked, and the cold values can be much lower still, as Si₃N₄'s was at 100 K.", "at_300_k_w_per_m_k": 0.741, "along_x_y_and_z_at_300_k_w_per_m_k": [0.777, 0.667, 0.778], "by_temperature_w_per_m_k": {"100 K": 0.386, "150 K": 0.523, "200 K": 0.62, "250 K": 0.689, "300 K": 0.741, "400 K": 0.809, "500 K": 0.849, "600 K": 0.874}}, "dielectric_response": {"method": "Perturbation theory in r²SCAN+rVV10 by our DFT code, on a shifted 2×2×2 mesh, with the ions' part from the harmonic modes at Γ. One soft mode can dominate that part in a cell.", "known_error": "These weren't themselves checked against measurements. In 356 oxide cells both constants were a median 2% above those of a method in VASP, whose static constant erred by about 25% against measured oxides. That one was 1.6 to 1.8 times too high for five of nine films with much La or Zr, and only 0.4 to 0.6 of the four highest measured constants, those of Nb₂O₅, SrTa₂O₆, LaLuO₃ and a bismuth borate.", "electronic_dielectric_constant": 3.84, "static_dielectric_constant": 13.9, "mean_born_charges_e": {"Ga": 3.33, "O": -2.21, "Si": 3.71, "Ta": 5.75, "Ti": 4.57}}, "run_times": ["r²SCAN+rVV10 relaxation, perturbation theory with a field and Allen–Feldman sums in our DFT code (98 atoms): 574 s on 16 vCPUs (AMD EPYC)."]}